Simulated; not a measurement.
{"formula": "HgTe", "space_group": "F-43m", "property": "a first look at the phonon spectrum and its stability", "method": {"name": "harmonic phonons in a learned potential, starting from the crystal as relaxed in r²SCAN+rVV10", "program": "the learned potential PET-MAD", "settings": {"potential": "PET-MAD"}, "run_in": "PET-MAD", "by_quantity": ["standard entropy: PET-MAD, harmonic, on a structure that the potential relaxed and DFT didn't, at 298 K", "heat capacity: PET-MAD, harmonic, at constant volume, on a structure that the potential relaxed and DFT didn't, at 298 K", "highest phonon at Γ without LO–TO splitting: PET-MAD, harmonic, on a structure that the potential relaxed and DFT didn't"], "in_general": "The potential, and not DFT, relaxes the crystal. Force constants come from moving each atom in a supercell. A potential has no electric fields or spins, so the LO–TO splitting is missing. In PET-MAD, 14 of 217 non-magnetic crystals known at room temperature have imaginary modes, and nine in ten of the stable ones' entropies lie within 8% of measured ones (CRC Handbook; Robie and Hemingway, 1995). The potential gives the forces, and no DFT is run. Our own scripts relax the crystal, and find the force constants and frequencies at the calculated wavevectors. phonopy interpolates, and the scripts sum over its modes."}, "notes": ["Dispersion: every mode's frequency in cm⁻¹ along three lines from Γ, in the reciprocal axes of the conventional cell, up to the wave that doubles the primitive cell. A point with * is interpolated."], "values": {"has_no_imaginary_phonon_by_a_learned_potential": true, "lowest_optical_phonon_at_Γ_(negative_if_imaginary)_by_a_learned_potential_in_cm⁻¹": 98, "highest_phonon_at_Γ_without_the_LO_shift_by_a_learned_potential_in_cm⁻¹": 98, "lowest_phonon_among_the_waves_that_double_the_cell_(negative_if_imaginary)_by_a_learned_potential_in_cm⁻¹": 14, "most_imaginary_phonon_(negative_or_0_if_there_is_none)_by_a_learned_potential_in_cm⁻¹": 0, "top_of_the_phonon_spectrum_by_a_learned_potential_in_cm⁻¹": 137, "mean_phonon_frequency_by_a_learned_potential_in_cm⁻¹": 81, "ratio_of_the_lowest_phonon_gap's_upper_edge_to_its_lower_(1_if_there_is_no_gap)_by_a_learned_potential": 1.14, "zero-point_energy_by_a_learned_potential_in_meV_per_atom": 15.0, "vibrational_entropy_at_298_K_by_a_learned_potential_in_J/(K·mol_of_atoms)": 55.0, "harmonic_heat_capacity_at_298_K_by_a_learned_potential_in_J/(K·mol_of_atoms)": 24.5}, "structure": {"cell": {"a": 6.526}, "sites": [["Hg", "4a", 0, 0, 0], ["Te", "4c", 0.25, 0.25, 0.25]], "relaxed_in": "r²SCAN+rVV10", "starting_structure": "a measured one from the Crystallography Open Database"}, "notes_on_the_results": {"notes": ["Harmonic phonons in the learned potential PET-MAD, which learned r²SCAN, from moving each atom in a supercell at least 22 Å across. The potential itself relaxed the crystal, to 35.57 Å³ per atom, and every value here is for that structure, which DFT didn't relax.", "Stability: no mode is imaginary at the wavevectors that were calculated, and the interpolation finds none between them, though it can miss a weak instability to a uniform strain.", "At Γ the optical modes are at 98 (×3) cm⁻¹. The whole spectrum's top is 137 cm⁻¹.", "On the zone's boundary, where a wave doubles the cell, the lowest mode at each point is 14 cm⁻¹ at L and 18 cm⁻¹ at X. The softest has 70% of its kinetic energy on Hg and 30% on Te, and moves the atoms mostly across the wavevector. Hg moves furthest.", "Branches, with each element's share of their kinetic energy: 3 from 0 to 86 cm⁻¹ (79% Hg, 21% Te); 3 from 98 to 137 cm⁻¹ (79% Te, 21% Hg). The gap between them is 12 cm⁻¹ wide, and the frequency of its upper edge is 1.14 times that of its lower edge.", "The mean frequency is 81 cm⁻¹. By element it is 58 for Hg and 104 for Te. At 298 K the root-mean-square displacement along one axis is 0.213 Å for Hg and 0.170 Å for Te.", "The zero-point energy is 15.0 meV per atom, and the vibrational free energy, with it, is −92 meV per atom at 298 K, −294 at 600 K and −622 at 1000 K. At 298 K the entropy is 55.0 and the heat capacity at constant volume 24.5 J/(K·mol of atoms), which is 98% of 3R. These leave out anharmonicity, thermal expansion and any part of the electrons or spins.", "Along (ζ, 0, 0), ζ = 0: 0 (×3), 98 (×3); ζ = 1/4*: 17 (×2), 28, 105 (×2), 111; ζ = 1/2: 20 (×2), 55, 118 (×2), 123; ζ = 3/4*: 19 (×2), 77, 124, 128 (×2); ζ = 1: 18 (×2), 86, 124, 131 (×2).", "Along (ζ, ζ, 0), ζ = 0: as above; ζ = 1/4: 11, 21, 42, 103, 109, 124; ζ = 1/2: 17, 32, 69, 117, 121, 134; ζ = 3/4: 18, 33, 82, 121, 128, 135; ζ = 1: 18 (×2), 86, 124, 131 (×2).", "Along (ζ, ζ, ζ), ζ = 0: as above; ζ = 1/8*: 11 (×2), 29, 101 (×2), 113; ζ = 1/4*: 15 (×2), 53, 108 (×2), 128; ζ = 3/8*: 14 (×2), 71, 113 (×2), 133; ζ = 1/2: 14 (×2), 78, 115 (×2), 135."]}, "run_times": {"this_calculation": ["The learned potential PET-MAD, relaxation, and finite-displacement phonons in a supercell (256 atoms, 12 displacements): 24 s on 4 vCPUs (AMD EPYC).", "phonopy, phonon spectrum and thermal properties from given force constants (2 atoms): 2 s on 4 vCPUs (AMD EPYC).", "phonopy, phonon dispersion from given force constants (2 atoms): 2 s on 4 vCPUs (AMD EPYC).", "Together these used 1.9 vCPU-minutes."]}}